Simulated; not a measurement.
{"material": "amorphous Al₀.₈In₀.₂O₁.₅ on GaN", "family": "amorphous insulators on GaN and silicon carbide", "design": {"channel": "GaN", "host": "Al", "guest": "In", "share": 0.2, "nitrogen": 0}, "what": "one cell of amorphous Al₀.₈In₀.₂O₁.₅", "formula": "Al40In10O75", "method": "Quenched from the melt with the learned potential PET-MAD, which also gave the vibrations, and relaxed with its cell in r²SCAN (our DFT code). The gap with vibrations is from one snapshot, so its difference from the gap at rest is noisy. A gap is at Γ. It passes over one filled level for every 20 anions, and up to as many empty ones that are spread over fewer than ten atoms. Our DFT code is version 0.2.0, and VASP is version 6.6.1, in our patched build r10. PET-MAD gives forces in two ways, as the gradient of its energy and by a quicker direct prediction, which needn't agree with it. This cell was quenched with the gradient, and the glasses in the method's own check against measurements with the direct forces. The optical permittivity is from r²SCAN in VASP.", "check_against_measurements": {"summary": "Barriers for holes were compared with 18 photoemission values from three groups, mostly of simple oxides on GaN. A change of insulator within one group's values was 0.63 eV off, against 1.03 eV for predicting no change, but among the metal oxides alone it was hardly better than predicting no change. Barriers for electrons failed the same check (1.6 eV off, no better than no change), and oxynitrides, the interface's own dipole and the other properties are unchecked.", "properties": {"barrier for holes": {"bar": "missed, with an error in a change of 0.63 eV, where 0.5 was allowed and predicting no change gives 1.03", "least_change_taken_as_resolved": "0.65 eV"}}, "failed": {"barrier for electrons": "an error in a change of 1.63 eV, against a bar of 0.50 and 1.60 for predicting no change"}}, "known_limit": "Against 12 measured cases on GaN and SiC, ten of this method's conduction edges were within about 0.8 eV, as often high as low. MgO's was about 3 eV too low, and that of an oxide of Al and Ti 1.5 eV too high. So a change in the barrier for electrons between insulators was no better than predicting none.", "caveats": ["By our own rule, a cell is partly crystallised if its cations' strongest Bragg peak is over half a perfect crystal's. Glassy ones have 0.15 to 0.4 of it, and some lie between.", "The hybrid's gaps of these glasses can miss those of real films by about 2 eV either way. Silica's is 9.9 eV against a measured 8.9 (Afanas'ev and Stesmans, 2000), and MgO's barriers on GaN are 2.3 eV for holes and 0.1 for electrons, against a measured 1.2 and 2.8 (Supardan and colleagues, 2019)."], "quench_ps": 14.1, "partly_crystallised": false, "density_g_cm3": 3.843, "optical_permittivity_zz": 2.967, "gap_ev": {"r2scan": 3.188, "hse06": 4.276, "dielectric_dependent_pbe0": 5.892, "dielectric_dependent_pbe0_with_vibrations": 5.532}, "cations": {"Al": {"anions_around": 4.525, "median_bond_angstrom": 1.804}, "In": {"anions_around": 5.7, "median_bond_angstrom": 2.166}}, "largest_force_left_ev_angstrom": 0.031, "structure_from_learned_potential": {"lattice_angstrom": [[11.374, 0.0, 0.0], [0.0, 11.374, 0.0], [0.0, 0.0, 11.374]], "sites_fractional": [["O", 0.3018, 0.344, 0.7782], ["O", 0.3697, 0.4558, 0.0328], ["O", 0.5719, 0.0748, 0.0047], ["O", 0.3767, 0.3705, 0.4734], ["Al", 0.9953, 0.1127, 0.7157], ["In", 0.1703, 0.9082, 0.2876], ["Al", 0.6953, 0.8858, 0.4827], ["Al", 0.6418, 0.4999, 0.7445], ["O", 0.2417, 0.642, 0.0196], ["O", 0.0175, 0.8445, 0.9332], ["Al", 0.3468, 0.9227, 0.7638], ["In", 0.2993, 0.5272, 0.8754], ["In", 0.1764, 0.1812, 0.4138], ["O", 0.6392, 0.5032, 0.5809], ["O", 0.9976, 0.5428, 0.3428], ["O", 0.8314, 0.8863, 0.4008], ["O", 0.6783, 0.7539, 0.5612], ["Al", 0.2513, 0.1901, 0.7437], ["Al", 0.9016, 0.8294, 0.2555], ["Al", 0.3393, 0.7764, 0.0024], ["O", 0.9026, 0.4252, 0.9451], ["Al", 0.0396, 0.1764, 0.9481], ["Al", 0.3419, 0.5715, 0.1417], ["Al", 0.3019, 0.4249, 0.3484], ["O", 0.3579, 0.8913, 0.3146], ["Al", 0.1286, 0.8634, 0.591], ["Al", 0.4502, 0.8373, 0.2045], ["Al", 0.7669, 0.3959, 0.0338], ["O", 0.6889, 0.4972, 0.9256], ["O", 0.9118, 0.5674, 0.7472], ["O", 0.7618, 0.398, 0.7447], ["O", 0.845, 0.8532, 0.804], ["O", 0.981, 0.1772, 0.1032], ["Al", 0.048, 0.4566, 0.9864], ["O", 0.6452, 0.3841, 0.3524], ["In", 0.6227, 0.6648, 0.9807], ["O", 0.5396, 0.1632, 0.4385], ["O", 0.9057, 0.1436, 0.3675], ["Al", 0.8365, 0.5497, 0.8796], ["In", 0.6794, 0.9599, 0.1054], ["O", 0.8177, 0.4424, 0.1692], ["O", 0.1825, 0.0844, 0.263], ["O", 0.0574, 0.745, 0.6836], ["Al", 0.4517, 0.0165, 0.3752], ["Al", 0.9007, 0.4295, 0.666], ["Al", 0.0719, 0.593, 0.7247], ["Al", 0.1311, 0.685, 0.1284], ["O", 0.1104, 0.1852, 0.7936], ["Al", 0.7163, 0.4033, 0.4873], ["O", 0.0661, 0.9641, 0.7081], ["O", 0.4284, 0.6775, 0.8963], ["O", 0.6762, 0.8419, 0.952], ["O", 0.846, 0.8763, 0.1094], ["O", 0.1868, 0.8352, 0.1057], ["O", 0.1126, 0.5261, 0.8617], ["O", 0.0515, 0.7507, 0.266], ["O", 0.866, 0.445, 0.5116], ["O", 0.9356, 0.0808, 0.5711], ["Al", 0.6236, 0.1835, 0.9141], ["O", 0.7513, 0.1042, 0.1956], ["Al", 0.5699, 0.4738, 0.2493], ["Al", 0.8142, 0.2498, 0.8095], ["Al", 0.5884, 0.6383, 0.5183], ["O", 0.5066, 0.2843, 0.906], ["O", 0.7466, 0.2623, 0.9612], ["O", 0.5708, 0.3415, 0.1439], ["O", 0.6862, 0.1614, 0.7761], ["Al", 0.4395, 0.0658, 0.087], ["O", 0.4879, 0.8515, 0.7525], ["O", 0.1161, 0.3189, 0.9967], ["O", 0.6067, 0.824, 0.2087], ["O", 0.6195, 0.5845, 0.1463], ["O", 0.0897, 0.9419, 0.4622], ["O", 0.0251, 0.5688, 0.1], ["Al", 0.4848, 0.6941, 0.751], ["O", 0.8303, 0.6685, 0.9718], ["O", 0.0377, 0.2933, 0.465], ["O", 0.8244, 0.6872, 0.249], ["Al", 0.8497, 0.8199, 0.9627], ["Al", 0.0214, 0.4459, 0.4609], ["O", 0.0568, 0.4727, 0.619], ["O", 0.1463, 0.0685, 0.9941], ["Al", 0.1476, 0.9189, 0.9783], ["O", 0.4484, 0.6663, 0.5951], ["O", 0.4886, 0.4819, 0.7656], ["O", 0.1885, 0.4961, 0.4371], ["O", 0.2456, 0.5913, 0.6886], ["In", 0.6366, 0.1386, 0.6008], ["Al", 0.9028, 0.2207, 0.5096], ["Al", 0.1296, 0.6338, 0.362], ["O", 0.4888, 0.2449, 0.6486], ["Al", 0.9083, 0.1056, 0.2151], ["Al", 0.6693, 0.6886, 0.2501], ["Al", 0.944, 0.9994, 0.4285], ["Al", 0.9942, 0.8495, 0.7797], ["O", 0.6359, 0.6587, 0.775], ["O", 0.2677, 0.8641, 0.889], ["O", 0.9149, 0.1334, 0.8559], ["In", 0.6259, 0.21, 0.2788], ["Al", 0.2965, 0.703, 0.5853], ["O", 0.7495, 0.2544, 0.5176], ["O", 0.2211, 0.609, 0.2375], ["Al", 0.4564, 0.3325, 0.7691], ["O", 0.3621, 0.1987, 0.0756], ["O", 0.5649, 0.9262, 0.4216], ["O", 0.5977, 0.6155, 0.3659], ["O", 0.1856, 0.7254, 0.4786], ["O", 0.3389, 0.0959, 0.4505], ["Al", 0.9091, 0.5561, 0.212], ["In", 0.6773, 0.851, 0.7405], ["O", 0.2772, 0.8475, 0.6424], ["O", 0.9773, 0.9687, 0.2639], ["O", 0.4125, 0.4877, 0.259], ["Al", 0.4071, 0.2222, 0.5157], ["O", 0.5013, 0.0675, 0.2299], ["O", 0.9207, 0.2708, 0.6808], ["Al", 0.4486, 0.3245, 0.0472], ["In", 0.1803, 0.2096, 0.1336], ["In", 0.2425, 0.4182, 0.6051], ["O", 0.3436, 0.0732, 0.7661], ["O", 0.2441, 0.2315, 0.5909], ["O", 0.2237, 0.3136, 0.2817], ["O", 0.4175, 0.7067, 0.1295], ["O", 0.4103, 0.9146, 0.0708], ["O", 0.7088, 0.9762, 0.6095]]}, "structure_after_r2scan": {"lattice_angstrom": [[11.564, 0.211, 0.112], [0.211, 11.374, -0.178], [0.112, -0.178, 11.267]], "sites_fractional": [["O", 0.303, 0.3433, 0.7801], ["O", 0.3616, 0.4499, 0.0356], ["O", 0.5797, 0.0738, 0.9989], ["O", 0.3804, 0.3633, 0.4701], ["Al", 0.994, 0.1181, 0.7151], ["In", 0.1729, 0.9049, 0.2895], ["Al", 0.6981, 0.8836, 0.489], ["Al", 0.6357, 0.502, 0.7456], ["O", 0.2384, 0.6423, 0.0182], ["O", 0.0135, 0.8458, 0.934], ["Al", 0.3398, 0.926, 0.7661], ["In", 0.2993, 0.5243, 0.8731], ["In", 0.186, 0.1794, 0.4128], ["O", 0.6413, 0.5071, 0.5818], ["O", 0.0021, 0.5449, 0.3452], ["O", 0.8342, 0.8893, 0.4076], ["O", 0.6788, 0.7543, 0.5683], ["Al", 0.2471, 0.1946, 0.7439], ["Al", 0.9002, 0.8305, 0.2582], ["Al", 0.3313, 0.7731, 0.9956], ["O", 0.9046, 0.4243, 0.9379], ["Al", 0.0358, 0.1812, 0.9493], ["Al", 0.3394, 0.5716, 0.1408], ["Al", 0.3068, 0.4191, 0.3465], ["O", 0.3636, 0.8871, 0.3083], ["Al", 0.1277, 0.8626, 0.5899], ["Al", 0.4518, 0.8309, 0.1913], ["Al", 0.7745, 0.4082, 0.0378], ["O", 0.6892, 0.502, 0.9342], ["O", 0.9183, 0.5743, 0.7454], ["O", 0.7709, 0.4206, 0.7504], ["O", 0.8431, 0.8541, 0.8053], ["O", 0.9794, 0.1804, 0.107], ["Al", 0.0473, 0.4577, 0.9813], ["O", 0.6488, 0.3854, 0.3515], ["In", 0.6279, 0.6699, 0.9943], ["O", 0.5471, 0.1563, 0.4356], ["O", 0.8987, 0.1475, 0.3692], ["Al", 0.8314, 0.5456, 0.8695], ["In", 0.677, 0.9595, 0.1131], ["O", 0.8311, 0.4439, 0.173], ["O", 0.1768, 0.0798, 0.2615], ["O", 0.0591, 0.7464, 0.6825], ["Al", 0.4611, 0.0062, 0.3689], ["Al", 0.9068, 0.4369, 0.6621], ["Al", 0.074, 0.5947, 0.7232], ["Al", 0.1278, 0.6861, 0.1276], ["O", 0.107, 0.1892, 0.7908], ["Al", 0.7206, 0.4068, 0.4847], ["O", 0.0591, 0.9657, 0.7079], ["O", 0.4082, 0.6751, 0.8821], ["O", 0.6759, 0.8419, 0.9526], ["O", 0.842, 0.8713, 0.113], ["O", 0.183, 0.8365, 0.1057], ["O", 0.1145, 0.5238, 0.8578], ["O", 0.0479, 0.751, 0.2677], ["O", 0.8705, 0.44, 0.5066], ["O", 0.9329, 0.0871, 0.5719], ["Al", 0.6309, 0.1902, 0.9203], ["O", 0.7532, 0.1045, 0.1935], ["Al", 0.5638, 0.4719, 0.2548], ["Al", 0.8178, 0.266, 0.8147], ["Al", 0.5891, 0.6426, 0.5232], ["O", 0.5036, 0.2787, 0.9126], ["O", 0.7453, 0.2736, 0.9697], ["O", 0.5498, 0.3325, 0.1581], ["O", 0.6914, 0.1851, 0.776], ["Al", 0.4454, 0.0578, 0.0772], ["O", 0.484, 0.8601, 0.7591], ["O", 0.1124, 0.3184, 0.9995], ["O", 0.6058, 0.8075, 0.1916], ["O", 0.6255, 0.5713, 0.1525], ["O", 0.0888, 0.9425, 0.4621], ["O", 0.0257, 0.5709, 0.0989], ["Al", 0.4816, 0.7057, 0.7527], ["O", 0.8297, 0.6658, 0.9681], ["O", 0.0414, 0.2889, 0.4595], ["O", 0.8239, 0.688, 0.2551], ["Al", 0.8491, 0.8161, 0.9628], ["Al", 0.028, 0.4423, 0.4556], ["O", 0.0595, 0.4727, 0.6135], ["O", 0.1401, 0.069, 0.99], ["Al", 0.14, 0.919, 0.9794], ["O", 0.4482, 0.6693, 0.5984], ["O", 0.4919, 0.4678, 0.7673], ["O", 0.1907, 0.493, 0.4323], ["O", 0.2439, 0.5896, 0.6827], ["In", 0.6441, 0.1439, 0.6015], ["Al", 0.9039, 0.2284, 0.5103], ["Al", 0.1299, 0.6336, 0.3629], ["O", 0.4856, 0.2326, 0.6497], ["Al", 0.907, 0.1076, 0.2157], ["Al", 0.6714, 0.6811, 0.2544], ["Al", 0.9432, 0.0036, 0.4283], ["Al", 0.9901, 0.8533, 0.7793], ["O", 0.6265, 0.6593, 0.7811], ["O", 0.2597, 0.8655, 0.8877], ["O", 0.9139, 0.1439, 0.8567], ["In", 0.6258, 0.2096, 0.2788], ["Al", 0.2962, 0.7012, 0.5858], ["O", 0.7498, 0.2613, 0.5244], ["O", 0.2196, 0.6149, 0.2353], ["Al", 0.4566, 0.3225, 0.7742], ["O", 0.3598, 0.1875, 0.0748], ["O", 0.5742, 0.916, 0.4151], ["O", 0.5955, 0.6179, 0.3704], ["O", 0.1882, 0.7261, 0.4778], ["O", 0.3485, 0.0925, 0.4428], ["Al", 0.9152, 0.5584, 0.2158], ["In", 0.6741, 0.8533, 0.7507], ["O", 0.2743, 0.8483, 0.6431], ["O", 0.9736, 0.969, 0.2632], ["O", 0.4091, 0.4966, 0.2648], ["Al", 0.4128, 0.2157, 0.5132], ["O", 0.5114, 0.0507, 0.2203], ["O", 0.922, 0.2796, 0.6813], ["Al", 0.4382, 0.3164, 0.0539], ["In", 0.178, 0.2038, 0.1318], ["In", 0.2454, 0.4171, 0.6028], ["O", 0.3359, 0.0756, 0.7685], ["O", 0.2468, 0.2315, 0.5892], ["O", 0.2347, 0.3064, 0.2784], ["O", 0.4191, 0.6994, 0.1164], ["O", 0.4111, 0.9082, 0.0597], ["O", 0.7013, 0.976, 0.6185]]}, "run_times": ["r²SCAN and HSE06 on the channel's crystal in our DFT code (4 atoms): 11 s on 16 vCPUs (Intel Xeon).", "melt and quench of the insulator on the channel with PET-MAD, 10 runs (302 atoms): 813 to 5,511 s each on 16 vCPUs (AMD EPYC, Intel Xeon).", "r²SCAN relaxation of the stack in our DFT code, 10 runs (392 atoms): 219 to 1,304 s each on 16 vCPUs (AMD EPYC, Intel Xeon).", "melt, quench and vibrations of the glass with PET-MAD, on its energy's gradient, 6 runs (125 atoms): 5,043 to 5,332 s each on 4 vCPUs (AMD EPYC).", "r²SCAN relaxation of the glass in our DFT code, 6 runs (125 atoms): 75 to 488 s each on 16 vCPUs (AMD EPYC, Intel Xeon).", "levels of the glass in our DFT code, once with HSE06 and twice with dielectric-dependent PBE0, 6 runs (125 atoms): 154 to 450 s each on 16 vCPUs (AMD EPYC, Intel Xeon)."]}